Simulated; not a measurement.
{"formula": "Li2IrAgH6", "space_group": "P-3m1", "property": "effective masses", "method": {"name": "r²SCAN without spin–orbit coupling or phonons, as the bare bands' conductivity masses, averaged over each edge's carriers at 300 K", "program": "The DFT code and BoltzTraP2 26.3.1", "known_error": "We have no test on the edges of a gap that may lie between d levels, whose masses depend strongly on the functional."}, "notes": ["A carrier's mass is the harmonic mean over directions.", "The distance to the next band is the least at one k-point, among the states within 0.1 eV of the edge.", "Spin–orbit coupling on its heavy atoms can change the masses markedly.", "Spin–orbit coupling splits a degenerate valence top, and can make the holes' density-of-states mass lighter.", "The remaining notes are on the crystal's structure and ground state.", "The gap in r²SCAN is typically 20 to 30% too narrow, by our tests.", "With spin–orbit coupling a gap in r²SCAN is usually too narrow, so it needn't be nearer the real one than the gap without."], "values": {"electron_mass_mₑ": 0.5, "electron_masses_by_direction_mₑ": {"in the ab plane": 0.46, "along c": 0.6}, "electron_density_of_states_mass_mₑ": 1.1, "effective_density_of_conduction_states_at_300_K_per_cm3": 2.9e+19, "conduction_bottom_at": "L", "distance_to_the_next_conduction_band_eV": 2.09, "hole_mass_mₑ": 0.95, "hole_masses_by_direction_mₑ": {"in the ab plane": 1.2, "along c": 0.68}, "hole_density_of_states_mass_mₑ": 1.6, "effective_density_of_valence_states_at_300_K_per_cm3": 4.9e+19, "valence_top_at": "A", "distance_to_the_next_valence_band_eV": 0.0}, "structure": {"cell": {"a": 4.78, "c": 5.417}, "sites": [["Li", "2d", "1/3", "2/3", 0.0956], ["Ir", "1a", 0, 0, 0], ["Ag", "1b", 0, 0, 0.5], ["H", "6i", 0.1645, 0.8355, 0.8225]], "relaxed_in": "r²SCAN", "starting_structure": "a calculated one from the Alexandria database"}, "ground_state": {"method": "r²SCAN", "program": "dft", "energy_above_hull_meV_per_atom": 41, "magnetic_order": "none"}, "notes_on_the_results": {"notes": ["Two bands meet at the valence top, to within 5 meV."]}, "run_times": {"this_property": ["r²SCAN single point with band energies, 3 runs (10 atoms, 5×5×5 k-mesh): from 8 s (bands at 62 k-points) to 19 s (bands at 194 k-points) on 4 vCPUs (Intel Xeon), summing to 45 s.", "r²SCAN single point with band energies, 3 runs (10 atoms, 5×5×5 k-mesh): from 4 s to 8 s (both of those: bands at 320 k-points) on 16 vCPUs, summing to 18 s.", "BoltzTraP2, band interpolation and Boltzmann transport (10 atoms, 3 bands, 655 irreducible k-points): 27 s on 4 vCPUs (AMD EPYC).", "Together these used 9.6 vCPU-minutes."]}}